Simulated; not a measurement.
{"formula": "LuIr3B2", "space_group": "P6/mmm", "property": "surface energy and work function", "of": {"face": "(0 0 0 1)", "termination": "half a plane of Ir, with LuB2 at 1.55 Å beneath it as cut"}, "method": {"name": "r²SCAN on a slab", "program": "dft", "known_error": "In our r²SCAN tests, work functions were 0.2 eV too low on average and up to 0.7 (37 faces of 16 crystals), and five elements' mean surface energies within 21% of measurement; compounds' are untested."}, "notes": ["The surface stress is rough: in our test on one face of a metal, it went from 0.8 to 1.9 N/m with the mesh and the thickness.", "The cut leaves half of one plane on each side, and a face that ends in a whole plane can have very different values.", "The cut breaks 23.6 Ir–B (2.20 Å), 23.6 Lu–Ir (3.12 Å), 19.7 Ir–Ir (2.71 to 3.11 Å) and 3.9 Lu–Lu (3.11 Å) bonds per nm², for the two new faces together.", "The slab is bare and stoichiometric. A learned potential (PET-OMat) chose its cut and starting positions, from which r²SCAN relaxed it. A reconstruction may have been missed, and no other thickness was tried.", "The values leave out spin–orbit coupling."], "caution": "Some of these results are doubtful; see the notes after them.", "values": {"surface_energy_J_per_m2": 2.34, "work_function_eV": 4.39, "tensile_surface_stress_averaged_over_directions_N_per_m": -0.5, "outer_atoms_move_out_from_slab_middle_A": {"Ir": {"least": -0.61, "greatest": -0.45}}}, "structure": {"cell": {"a": 5.418, "c": 3.107}, "sites": [["Lu", "1a", 0, 0, 0], ["Ir", "3g", 0.5, 0, 0.5], ["B", "2c", "1/3", "2/3", 0]], "relaxed_in": "r²SCAN", "starting_structure": "a calculated one from the Materials Project", "slab": {"atoms": 60, "thickness_A": 15.5, "surface_cell": {"a": 5.42, "b": 9.38, "gamma": 90.0}}}, "ground_state": {"method": "r²SCAN", "program": "dft", "energy_above_hull_meV_per_atom": 14, "magnetic_order": "none"}, "notes_on_the_results": {"notes": ["Relaxing forms new B–B bonds of 1.69 Å.", "It moves B atoms by up to 1.2 Å, so the values are of a face that has rearranged, and may no longer end as it was cut.", "Another cut of this face gives 2.42 J/m², as the mean of its two sides.", "Another cut of this face gives 2.4 J/m²."]}, "run_times": {"this_property": ["The learned potential PET-OMat, first guess at the structure, which DFT may not use (6 atoms): 12 s on 4 vCPUs (AMD EPYC).", "The learned potential PET-OMat, screening and relaxations of candidate slabs, 3 runs (at most 112 atoms): from 38 s (1 face) to 4.6 min (11 faces) on 16 vCPUs, summing to 6.3 min.", "r²SCAN relaxation in a fixed cell, 6 runs (cell with vacuum): from 25 s (18 atoms, 84 k-points, 5 steps) to 2.6 min (72 atoms, 20 k-points, 7 steps) on 16 vCPUs (AMD EPYC), summing to 8.8 min.", "r²SCAN single point, 8 runs: from 20 s (12 atoms, 1,260 k-points) to 1.9 min (60 atoms, 60 k-points, cell with vacuum) on 16 vCPUs (AMD EPYC), summing to 8.2 min.", "r²SCAN single point, 3 runs (6 atoms): from 11 s (2,100 k-points) to 47 s (2,520 k-points) on 4 vCPUs (AMD EPYC), summing to 1.8 min.", "Together these used 6.3 vCPU-hours.", "These runs were for 6 cuts of its faces together."]}}